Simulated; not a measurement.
{"step": "cyclo[C(CH3)CH2CH2CH2CH]* → cyclo[C(CH3)CH2CH2CHCH]* + H*", "face": "ScSi(010)", "about": "Part of a network of reactions for the thermal atomic layer deposition of ScSi on itself. The slab was cut from the crystal at rev-vdW-DF2's lattice (a = 3.975, b = 9.870, c = 3.658 Å), and is 7.6 Å thick, with its lowest 50% of atoms held and Sc and Si outermost. In rev-vdW-DF2 it had the lowest surface energy of 26 endings of 9 low-index faces that aren't polar, each in its smallest cell, at chemical potentials midway between those of the film's equilibria with its two neighbouring solids. In rev-vdW-DF2's tests of this slab with Cl, CO and an adatom, a finer k-mesh than the energies' moved an energy of adsorption by up to 0.01 eV (0.6%), a wider cell (where the site was the same) by 0.007 eV (0.3%), and more held layers by 0.02 eV (1.1%), where the percentages are of those energies' mean size. Its low work function can bring the program's warning of density in the vacuum, but 7.5 Å more vacuum moved the energies of HN(CH₃)₂, CH₃ and Br by at most 0.001 eV (0.1% of their binding).", "method": "Plane-wave PAW DFT in our DFT code. rev-vdW-DF2 made the structures and vibrations, from starts that learned potentials proposed, and r²SCAN+rVV10, optB88-vdW and RPBE are single points on those structures. optB88-vdW is close kin to rev-vdW-DF2, so their agreement shows little, and RPBE has no dispersion, so it binds large fragments too weakly. A star marks what is adsorbed. Each fragment is alone in its cell on a clean face, where a film that grows is crowded and rough. Energies are electronic, with no zero-point energy unless they say so. The slab is Sc32Si32, with its lowest 32 atoms held, in a cell of 1.16 nm² by 25 Å, with a dipole correction. Its k-mesh is 2×2 shifted for structures and 3×3 for energies, which are extrapolated from a Gaussian smearing of 0.2 eV. Each energy had a search for lower electronic states. rev-vdW-DF2's also tested for a magnet, and the other methods have spin only where it found one. Wavenumbers are with the slab held still, so by the reduced mass the stretch of a bond to one of its atoms is too low, by up to about half where that atom is much the lighter. Reactants and products are each at their lowest found, and apart, from runs that aren't among those timed here. Free molecules and solids were relaxed in rev-vdW-DF2 too, in cells and meshes of their own, and each method has one cutoff for them and the slab. Atoms count as bonded within 1.22 times the sum of their covalent radii plus 0.1 Å, and hollows of different stacking aren't told apart.", "search": "The learned potential PET-MAD began 18 scans and 40 guesses with the bonds half made, and refined the lowest, which it also tried at 24 other places. Another learned potential climbed from 32 copies of the lowest tops. DFT tried 4 of the lowest paths, and a lower one may exist. Moves between sites and conformers are taken to be faster than the step. One calculator jumped between all these structures, which is the likely cause of any warning on its trajectory's energy.", "known_errors": ["Against 15 barriers of small molecules on Ru, Rh, Ir and NiAl, derived from measurements (three are those of functionals that match molecular beams, one of them RPBE), the mean absolute error was 0.41 eV (46% of the mean size) in rev-vdW-DF2, 0.50 (55%) in r²SCAN+rVV10, 0.35 (39%) in optB88-vdW and 0.16 (18%) in RPBE. On average rev-vdW-DF2 put the 7 from the gas 0.56 eV (77%) too low, the 5 splittings on the surface 0.29 eV (31%) too low and the 3 recombinations 0.28 eV (22%) too high. In rev-vdW-DF2, 29 differences between them of over 0.2 eV (0.87 on average) were 58% off, and 86% had the right sign. So rev-vdW-DF2 missed our pass mark (0.2 eV and 25%, with differences under 50% off and 85% right in sign). RPBE met it. Trends between faces are barely tested. No measured case had a halogen, a precursor or a large ligand, or was on Mo or a silicide.", "A random 162 steps were searched again on PET-MAD alone, about three times as hard and from another seed. In rev-vdW-DF2 its top was over 0.1 eV lower (about 14% of a typical barrier) in 24, and that much higher in 11. Only 10 of the lower ones were converged saddles that lead to the products, and those were at most 0.5 eV lower.", "As a test of the program alone, VASP made r²SCAN+rVV10 single points on the same structures for 1099 steps of smaller fragments without spin. Its barriers differed from our DFT code's by a mean 0.004 eV (0.6% of their mean size), and by at most 0.03."], "outcome": "The top is a saddle that was converged on DFT's forces, with a negative curvature along its mode. DFT relaxations from its two sides gave the structures before and after it. Those could stop at 0.05 eV/Å, so either may be a shelf and no true minimum.", "top_above_the_reactants_eV": {"rev-vdW-DF2": 0.63, "r²SCAN+rVV10": 0.72, "optB88-vdW": 0.66, "RPBE": 0.88, "range": "0.25 eV, 35% of their mean size (0.09 eV without RPBE)"}, "top_above_the_free_molecule_eV": {"rev-vdW-DF2": -0.24, "r²SCAN+rVV10": -0.2, "optB88-vdW": -0.3, "RPBE": 1.02, "range": "1.32 eV, 300% of their mean size (0.10 eV without RPBE)", "signs": "differ, but only by RPBE's"}, "reaction_energy_eV": {"rev-vdW-DF2": -0.21, "r²SCAN+rVV10": -0.22, "optB88-vdW": -0.26, "RPBE": -0.14, "range": "0.12 eV, 58% of their mean size (0.05 eV without RPBE)", "signs": "agree"}, "rates": {"about": "By transition-state theory, at kT/h over the highest in free energy of the top and the two sides, with no tunnelling, diffusion or count of equivalent paths. Where two fragments meet, a constant is per site, and is to be multiplied by both coverages. The adsorbate's atoms vibrate harmonically on a rigid slab, with imaginary modes and those under 50 cm⁻¹ raised to that, which understates the entropy of what is loosely bound.", "°C": [200, 300, 400], "forward": {"rev-vdW-DF2_zero_point_change_to_the_top_eV": -0.19, "rev-vdW-DF2_prefactor_over_the_top_at_300_°C_per_s": "9.8e+11", "log10_rate_constant_per_s": {"rev-vdW-DF2": [7.2, 8.1, 8.7], "r²SCAN+rVV10": [6.3, 7.3, 8.0], "optB88-vdW": [6.9, 7.8, 8.5], "RPBE": [4.6, 5.9, 6.9], "range": [2.6, 2.2, 1.8], "range_without_RPBE": [0.9, 0.8, 0.7]}}, "backward": {"rev-vdW-DF2_zero_point_change_to_the_top_eV": 0.0, "rev-vdW-DF2_prefactor_over_the_top_at_300_°C_per_s": "2.1e+12", "log10_rate_constant_per_s": {"rev-vdW-DF2": [3.3, 4.9, 6.0], "r²SCAN+rVV10": [2.3, 4.1, 5.3], "optB88-vdW": [2.5, 4.2, 5.4], "RPBE": [1.5, 3.4, 4.7], "range": [1.8, 1.5, 1.3], "range_without_RPBE": [1.0, 0.8, 0.7]}}, "from_the_gas": {"about": "Of an ideal gas that is trapped at every collision, and then either leaves or takes this step, on 15 sites a nm².", "collisions_per_site_and_s_at_10_Pa": [8900.0, 8100.0, 7500.0], "log10_chance_per_collision": {"rev-vdW-DF2": [-1.0, -1.5, -1.9], "r²SCAN+rVV10": [-1.3, -1.9, -2.2], "optB88-vdW": [-0.4, -1.0, -1.5], "RPBE": [-14.3, -12.6, -11.4], "range": [13.9, 11.6, 9.9], "range_without_RPBE": [0.9, 0.9, 0.7]}}}, "in_rev-vdW-DF2": {"apart": {"cyclo[C(CH3)CH2CH2CH2CH]*": "C to 1 Sc", "cyclo[C(CH3)CH2CH2CHCH]*": "C to 1 Sc; C to 2 Sc", "H*": "H to 2 Sc"}, "along_the_path": {"before": {"eV_against_the_top_on_the_structures_mesh": -0.57, "parting_C8–H9_Å": 1.1, "bonded": "C to 1 Sc"}, "top": {"eV_against_the_top_on_the_structures_mesh": 0.0, "parting_C8–H9_Å": 1.6, "bonded": "C to 1 Sc (×4); H to 1 Sc; H to 2 Sc"}, "after": {"eV_against_the_top_on_the_structures_mesh": -0.55, "parting_C8–H9_Å": 2.79, "bonded": "C to 1 Sc (×4); H to 1 Sc; H to 2 Sc"}}, "at_the_top": {"bonds_to_the_slab_Å": {"C1–Sc(s)": [2.58], "H3–Sc(s)": [2.29], "C5–Sc(s)": [2.5], "C6–Sc(s)": [2.41], "C8–Sc(s)": [2.57], "H9–Sc(s)": [2.01, 2.28]}, "own_bonds_Å": {"C1–C5": 1.5, "C5–C6": 1.45, "C6–C8": 1.42, "C8–C11": 1.53, "C5–C14": 1.53, "C11–C14": 1.56}, "bader_charge_e": -1.01, "bader_charges_e": {"C1": -0.06, "C5": -0.24, "C6": -0.18, "C8": -0.09, "C11": 0.03, "C14": 0.01}, "work_function_eV": {"clean": 2.93, "with_it": 2.88}, "d_band_centre_of_the_bonded_atoms_when_clean_eV": 1.38, "largest_move_of_a_slab_atom_Å": 0.33, "wavenumbers_cm-1": "849i 59 69 93 151 156 228 280 316 321 393 500 571 698 701 779 803 815 874 911 960 976 1003 1026 1046 1132 1154 1183 1203 1223 1248 1259 1316 1340 1389 1420 1433 1451 1482 2725 2807 2817 2858 2885 2931 2964 3066 3088", "structure_Å": "C1 0.00 0.00 2.63; H2 0.20 0.11 3.71; H3 -0.18 1.06 2.30; H4 0.96 -0.38 2.20; C5 -1.16 -0.90 2.33; C6 -1.08 -2.33 2.52; H7 -0.14 -2.90 2.47; C8 -2.35 -2.91 2.74; H9 -3.13 -3.38 1.43; H10 -2.43 -3.92 3.14; C11 -3.28 -1.81 3.24; H12 -3.43 -1.92 4.32; H13 -4.27 -1.84 2.76; C14 -2.52 -0.48 2.93; H15 -2.35 0.10 3.85; H16 -3.09 0.18 2.25; Sc(s) 0.31 0.51 0.12; Sc(s) -2.04 -2.10 0.32; Sc(s) -4.44 -4.66 0.07"}}, "notes": ["In RPBE the reactant lies above the free molecule at this structure, so that method's rates here mean little.", "No barrier was sought between the gas and its adsorbed state."], "run_times": ["a search for a fragment's poses with the learned potential PET-MAD (80 atoms): 539 s on 16 vCPUs (Intel Xeon).", "a search for a step's saddles with the learned potential PET-MAD (80 atoms): 1,340 s on 16 vCPUs (AMD EPYC).", "rev-vdW-DF2 search for a saddle and its ends in our DFT code, with the learned potential PET-MAD choosing the steps, 2 runs (80 atoms): 768 to 2,061 s each on 16 vCPUs (AMD EPYC, Intel Xeon).", "rev-vdW-DF2 relaxation of a slab in our DFT code (64 atoms): 66 s on 16 vCPUs (Intel Xeon).", "rev-vdW-DF2 single point on a slab in our DFT code, with a search for lower electronic states, 3 runs (64 to 80 atoms): 26 to 485 s each on 16 vCPUs (AMD EPYC, Intel Xeon).", "r²SCAN+rVV10 single point on a slab in our DFT code, with a search for lower electronic states, 2 runs (64 to 80 atoms): 99 to 152 s each on 16 vCPUs (AMD EPYC).", "optB88-vdW single point on a slab in our DFT code, with a search for lower electronic states, 2 runs (64 to 80 atoms): 34 to 244 s each on 16 vCPUs (AMD EPYC, Intel Xeon).", "RPBE single point on a slab in our DFT code, with a search for lower electronic states, 2 runs (64 to 80 atoms): 48 to 62 s each on 16 vCPUs (AMD EPYC, Intel Xeon).", "searches for saddles and their ends with a learned potential, and not DFT (80 atoms): 18 s on one shared H100.", "rev-vdW-DF2 force constants of an adsorbate by finite differences in our DFT code, 3 runs (80 atoms): 763 to 884 s each on 16 vCPUs (AMD EPYC, Intel Xeon)."]}